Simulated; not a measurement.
{"formula": "Be2SeS", "space_group": "I-42d", "property": "large polarons", "method": {"name": "r²SCAN, by Fröhlich's model and Feynman's solution of it, from the band masses, the Born charges and the vibrations at Γ", "program": "dft", "known_error": "In our tests on six simple semiconductors and halides, the electrons' coupling lay within 20% of the value that follows from measurements in five (listed by Devreese, arXiv:cond-mat/0004497) and was half of it in CuCl (whose measured phonon we took from memory), and holes, edges of d or f bands and compounds of Pb, Bi or Po weren't tested."}, "notes": ["Spin–orbit coupling is left out. Where an edge is made of the levels of Se, other than s levels, it can change that carrier's mass severalfold, and the other values change with the mass.", "Masses are in electron masses, at the polar phonons' energy from each band edge, and α is the Fröhlich coupling. The model leaves out short-range forces, which can trap a carrier whatever its α.", "Here k is in the reciprocal vectors of the cell that is given.", "The remaining notes are on the crystal's structure and ground state.", "The gap in r²SCAN is typically 20 to 30% too narrow, by our tests."], "values": {"electron_frohlich_coupling": null, "electron_polaron_binding_meV": null, "electron_polaron_mass_m_e": null, "hole_frohlich_coupling": 0.678, "hole_polaron_binding_meV": 53, "hole_polaron_mass_m_e": 0.81, "mean_longitudinal_polar_phonon_meV": 77}, "structure": {"cell": {"a": 5.015, "c": 10.022}, "sites": [["Be", "8d", 0.268, 0.25, 0.125], ["Se", "4a", 0, 0, 0], ["S", "4b", 0, 0, 0.5]], "relaxed_in": "r²SCAN", "starting_structure": "a calculated one from the Alexandria database"}, "ground_state": {"method": "r²SCAN", "program": "dft", "energy_above_hull_meV_per_atom": 10, "magnetic_order": "none"}, "notes_on_the_results": {"notes": ["ε∞ is 5.29 and ε₀ is 7.31, and 1/ε∞ − 1/ε₀, as a mean over directions, is 0.0525. The longitudinal polar modes that screen most lie at about 78 meV.", "Electrons, at Γ: the conductivity mass is 0.37, and α uses ⟨√m⟩² = 0.38. Summed over the polar modes, α is 0.43, and with a mean phonon of 77 meV the length √(ħ/2mω) is 11.4 Å. The polaron is bound by 33.4 meV, and its mass is 0.40. By direction and band, the masses run from about 0.28 to 0.83 or more, so one mass stands for them only roughly. None of these numbers for the electrons counts as a value, since in r²SCAN another valley at the zone-boundary point k = (0, 0, 1), or a flat stretch of the band, lies within 0.05 eV of their edge, and the model leaves that out.", "Holes, at Γ: the conductivity mass is 0.71, and α uses ⟨√m⟩² = 0.95. Summed over the polar modes, α is 0.68, and with a mean phonon of 77 meV the length √(ħ/2mω) is 7.2 Å. The polaron is bound by 52.8 meV, and its mass is 0.81. By direction and band, the masses run from about 0.42 to 2.9 or more, so one mass stands for them only roughly. The band is no ellipsoid, and by a rough estimate its warping could change the polaron's mass by a tenth to a fifth.", "Each band within 0.12 eV of an edge is calculated out to 0.4 Å⁻¹ from it, and interpolated smoothly between the calculated directions. The conductivity mass is from the carriers' mean squared speed in those bands, by Boltzmann's weights. Their kT is set to two fifths of the phonons' energy, so that a parabolic band's current would be carried at that energy.", "For the coupling and the range of masses, a band is taken as a parabola in each direction, which understates α and the polaron's mass where it flattens further out. Where it doesn't reach the phonons' energy, the parabola is fitted where it comes nearest to that, and is rough. In the coupling, a split-off band counts by its Boltzmann factor at 300 K, or is left out if it's over 0.04 eV away and flat in some direction. A polaron's mass is the conductivity mass times the factor that Feynman's whole solution gives for the ellipsoid that best fits its band."]}, "run_times": {"this_property": ["r²SCAN DFPT Γ-point phonons, permittivity and Born charges with their ground state (8 atoms, 75 k-points, 75-point k-mesh for the density and further k-points of its own for the field's response): 25 s on 4 vCPUs (AMD EPYC).", "r²SCAN single point with band energies, 3 runs (8 atoms, 75 k-points): from 5 s (bands at 3 k-points) to 7 s (bands at 49 k-points) on 4 vCPUs (AMD EPYC), summing to 17 s.", "Together these used 2.8 vCPU-minutes."]}}